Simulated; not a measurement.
{"film": "amorphous Ga–Zn oxide (Ga:Zn = 5:1)", "defect": "one added H", "method": "Plane-wave PAW DFT in VASP 6.6.1, with the potentials In_d, Ga_d_GW, Zn, O and H, at 450 eV, in a periodic amorphous cell of about 72 metal atoms, made self-consistent at the one k-point (¼, ¼, ¼). Each run begins with a rough one in PBEsol, which in a charged cell gives a BRMIX warning, as it starts from neutral atoms. Every run is a single point at a structure that r²SCAN relaxed in our DFT code, in a cell that a learned potential had quenched. A defect's structure is a minimum from a search about one site. It needn't be the lowest there, nor its charge the stable one. The cell has one defect for about 100 O, and a uniform background cancels any charge. Its O are matched to the perfect film's by the least movement, which also names any vacant site, and a distance from the defect is from the nearest of that site and its H. r²SCAN and LAK are meta-GGAs, and HSE06 is a screened hybrid. A shift is a core electron's binding energy, as XPS sees it, less its element's mean in the perfect cell. An initial-state shift has no hole, and is that of the depth of r²SCAN's 1s level, for the metals too. A shift with the hole comes from the cost in total energy of taking an electron from one atom's O 1s, In 3d, Ga 2p or Zn 2p shell and out of the cell, while the valence electrons relax, without spin, and the atoms and the other core electrons are held. That cost less the 1s level's depth is set against its mean over eight O, or two atoms of that metal, drawn at random from the perfect cell, and the difference is added to the initial-state shift. A defect's cell is aligned with the perfect one on the levels of the half of the atoms that lie furthest from the defect. The atoms described are any hydroxyl's O, the nearest metal to any H on metal and, where electrons are trapped, the nearby metal or pair of metals whose spheres gain most s electrons in r²SCAN. Beside an H, those must also match the metals that hold the electrons in our DFT code. If that leaves no O or no metal, the most changed one is added, which is that within 4 Å whose 1s level the defect moves most, up or down. In, Ga and Zn count as bonded to O within 2.65, 2.35 and 2.5 Å, and to H within 2.45, 2.2 and 2.25, and H to O within 1.3.", "film's_making": "The film is modelled by 8 cubic, periodic and stoichiometric cells of 174 atoms, with no surface and no hydrogen of their own. A learned potential cooled each from a melt, at 10 K/ps from 1,900 to 700 K, at no pressure. r²SCAN relaxed the cells to zero pressure, though a cube keeps a shear stress of about 1 GPa, and aged them: it put a vacancy (neutral, and +2) or a proton at each O, or a hydride beside each metal atom, relaxed, undid that and relaxed again, and kept any form that was over 0.04 eV lower with no O–O or metal–metal bond. A wider search can still find lower ones. A sputtered or ALD film isn't made so, and its structure may differ.", "known_errors": "An initial-state shift can have the wrong sign beside a defect: in our first 450 or so defects, r²SCAN's hole added 0.4 to 1.0 eV at a hydroxyl, and took 0.3 to 1.0 eV from a metal with trapped electrons, 0.2 ± 0.1 from a hydride's metal and 0.1 ± 0.2 from an O beside a vacancy. Beside a charged defect that was alone, with no free carriers, the shifts would be roughly 0.2 eV higher for each positive charge and lower for each negative one, which can be 100% of them, and that isn't added. The few drawn atoms leave the zero of the shifts with a hole unsure by about 0.04 eV, or 8% of a shift of 0.5 eV. In five defects' cells, a cutoff of 600 eV or four k-points moved r²SCAN's shifts by at most 0.01 eV, or 2% of their mean size. Between gases, such shifts were within about 5% of those of PySCF with all electrons, though each metal had only two or three gases. No larger cell was tried, and no second code has repeated a film.", "lab_check": "Against hydroxyls' measured O 1s shifts in eight crystalline hydroxides and oxyhydroxides, r²SCAN's were 14% (0.16 eV) off on average, mostly too small, which passes our bar of 25%. LAK's and HSE06's were 12% off. In amorphous InGaZnO₄, ZnGa₂O₄ and ZnAl₂O₄, seven separations of O 1s from a metal's line, less the same in that metal's own oxide, were 92% (0.23 eV) off in r²SCAN, which misses that bar, though the sources themselves scatter by 0.1 to 0.3 eV. The shifts of metal–metal bonds in GaSe and InSe had the right sign and were 33% too small, but are too few for a test. No shift at a vacancy or a hydride was checked.", "series": "XPS shifts: added H atoms in amorphous Ga–Zn oxide (Ga:Zn = 5:1)", "cell": {"name": "cell 4, site 169", "atoms_with_no_defect": "Ga60 Zn12 O102", "side_Å": 12.78, "film's_density_g/cm³": 5.2}, "charge": "−1", "hydrogen_is": "H on metal", "atoms_within_4_Å_of_the_defect_or_described_below,_by_their_numbers_in_this_cell,_xyz_in_Å": "H 174: 0.00 0.00 0.00; Ga 11: 0.39 1.01 -1.11; Ga 46: -0.69 1.17 1.54; O 120: 0.77 0.34 2.25; O 169: -2.24 0.19 1.03; O 119: 1.17 -2.19 0.09; Ga 24: 1.70 -1.12 1.49; O 127: -0.55 2.48 0.20; O 160: 1.06 -0.30 -2.40; O 76: 2.87 -0.03 0.35; O 103: -0.83 1.52 -2.41; Ga 27: 1.91 -1.71 -1.57; O 95: 1.96 2.03 -1.22; Ga 37: -2.94 -1.56 1.54; Ga 30: -0.35 0.24 -3.66; O 87: 1.02 -1.91 3.12; Ga 20: 3.49 1.58 -0.25; O 115: -1.29 1.86 3.16", "about_this_form": ["The perfect film here is a lower form of the cell, to which the search for this defect led, though the drawn atoms are the first form's.", "This form came from a search for H on metal, which usually isn't the lowest at this charge: in r²SCAN a hydroxyl beside a metal–metal bond is often lower.", "The film doesn't go back once this defect is undone, so its changes include a lasting rearrangement."], "atoms": [{"line": "O 1s of atom 87", "is": "the most changed O within 4 Å", "neighbours_(and_how_many_O_each_metal_has)": "Ga at 1.88 Å (5 O), Ga at 1.88 Å (5 O), Ga at 1.93 Å (5 O)", "from_the_defect_Å": 3.79, "in_the_perfect_film": "Ga at 1.78 Å (4 O), Ga at 1.83 Å (5 O)", "moved_from_there_Å": 0.64, "initial-state_shift_in_r²SCAN_eV": -0.91, "of_which_the_change_from_the_perfect_film_eV": -0.46, "shift_with_the_hole_eV": {"r²SCAN": -0.92, "LAK": -0.95, "HSE06": -0.94}}, {"line": "Ga 2p of atom 11", "is": "the nearest metal to an H on metal", "neighbours": "O at 1.86, 1.87, 1.96 and 2.18 Å; H at 1.55 Å; nearest metal Ga at 2.77 Å", "from_the_defect_Å": 1.55, "in_the_perfect_film": "O at 1.81, 1.84, 1.85 and 1.86 Å; nearest metal Ga at 2.74 Å", "moved_from_there_Å": 0.27, "initial-state_shift_in_r²SCAN_eV": -0.31, "of_which_the_change_from_the_perfect_film_eV": -0.17, "shift_with_the_hole_eV": {"r²SCAN": -0.44, "LAK": -0.44, "HSE06": -0.48}}], "other_atoms_within_4_Å": {"columns": "the atom (and its neighbours), its distance from the defect in Å, its initial-state shift in r²SCAN, and the change in that from the perfect film, in eV", "rows": ["Ga 46 (4 O and 1 H, was 4 O) 2.05 -0.21 -0.03", "O 120 (Ga3) 2.40 -0.54 -0.41", "O 169 (Ga3) 2.47 0.23 0.11", "O 119 (Ga2Zn) 2.48 -0.50 0.18", "Ga 24 (5 O) 2.52 -0.76 0.07", "O 127 (Ga3, was Ga2Zn) 2.55 -0.02 0.02", "O 160 (Ga3) 2.64 -0.56 -0.34", "O 76 (Ga3) 2.89 -0.73 0.01", "O 103 (Ga2Zn) 2.97 -0.21 -0.13", "Ga 27 (4 O) 3.01 -0.48 0.06", "O 95 (Ga3) 3.08 0.29 -0.11", "Ga 37 (5 O) 3.67 0.37 0.06", "Ga 30 (5 O) 3.68 -0.10 -0.14", "Ga 20 (4 O) 3.84 -0.16 0.02", "O 115 (Ga2Zn) 3.89 -0.43 -0.42"]}, "initial-state_shifts_in_r²SCAN_of_the_cell's_102_O": {"mean_change_from_the_perfect_film_of_the_10_within_4_Å_eV": -0.15, "greatest_eV": {"here": 0.78, "at_the_same_sites_in_the_perfect_film": 0.85}, "number_over_+0.8_eV": {"here": 0, "at_the_same_sites_in_the_perfect_film": 1}}, "rough_addition_to_the_shifts_beside_the_defect_if_it_were_alone,_with_no_background_or_free_carriers,_as_a_point_charge_in_the_film's_calculated_static_permittivity_eV": -0.24, "mean_seconds_for_one_hole_on_16_vCPUs,_with_the_last_two_starting_from_r²SCAN's_orbitals": {"the start in PBEsol": 221, "r²SCAN": 292, "LAK": 272, "HSE06": 2762}, "run_times": ["r²SCAN ground state, with core levels and field gradients, in VASP, 2 runs (174 to 175 atoms): 599 s each on 16 vCPUs (AMD EPYC, Intel Xeon).", "single points with a core hole in r²SCAN, then LAK, then HSE06, in VASP, 2 runs (175 atoms): 3,302 to 3,796 s each on 16 vCPUs (AMD EPYC, Intel Xeon).", "LAK ground state, with core levels and field gradients, in VASP (175 atoms): 641 s on 16 vCPUs (AMD EPYC).", "HSE06 ground state, with core levels and field gradients, in VASP (175 atoms): 3,660 s on 16 vCPUs (Intel Xeon)."]}